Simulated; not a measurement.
{"formula": "Cu3Zn2", "space_group": "Fdd2", "property": "Bader charges", "method": {"name": "r²SCAN, with Bader's analysis of the density", "program": "our DFT code", "known_error": "In our tests on over 100 crystals, our DFT code's and VASP's mean charges of an element differed by 0.01 e in the median, and by about 0.3 e at most, in perchlorates, where our DFT code's match a calculation with all the electrons."}, "notes": ["A Bader charge is not an oxidation state: in a salt it's usually smaller, and in an alloy it also counts how the atoms share the space.", "Our own script averages the atoms' charges, and gives any maximum of the density on a bond between two like atoms of a non-metal or metalloid to those atoms.", "Electrons between the atoms, as in an electride, count as an atom's unless the density has a maximum there."], "values": {"mean_charges_e": {"Cu": -0.13, "Zn": 0.19}, "mean_basin_volumes_Å3": {"Cu": 12.4, "Zn": 12.1}}, "structure": {"cell": {"a": 8.595, "b": 12.268, "c": 4.663}, "sites": [["Cu", "8a", 0, 0, 0], ["Cu", "16b", 0.0424, 0.0992, 0.466], ["Zn", "16b", 0.0293, 0.2, 0.9326]], "relaxed_in": "r²SCAN", "starting_structure": "a calculated one from the Alexandria database"}, "ground_state": {"method": "r²SCAN", "program": "our DFT code", "energy_above_hull_meV_per_atom": 16, "magnetic_order": "none"}, "run_times": {"this_property": ["Our DFT code, r²SCAN single point with Bader charges (10 atoms, 768 k-points): 93 s on 4 vCPUs (AMD EPYC)."]}}